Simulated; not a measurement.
{"formula": "(H3O)TcO4", "space_group": "P1", "property": "band gap", "method": {"name": "HSE06, without phonons or spin–orbit coupling, but for the values that name the coupling", "program": "dft", "known_error": "In our tests on crystals of molecules or rare-gas atoms, HSE06's gap was 2 to 4.6 eV narrower than our G₀W₀'s and 3.8 narrower than one measured band gap, though 0.3 above one edge of absorption."}, "notes": ["HSE06's band edges were sought on its k-mesh, at points where the ground state's bands lie at or near their edges, and where its own levels pointed to a narrower gap. So a place that symmetry doesn't fix is usually taken from those bands, and is only rough.", "Coordinates of k are in the reciprocal axes of the conventional cell."], "structure": {"cell": {"a": 5.746, "b": 6.048, "c": 6.914, "alpha": 64.68, "beta": 66.99, "gamma": 87.67}, "sites": [["Tc", "1a", 0, 0, 0], ["Tc", "1a", 0.2491, 0.7383, 0.5135], ["O", "1a", 0.0215, 0.1133, 0.1841], ["O", "1a", 0.2148, 0.6208, 0.3374], ["O", "1a", 0.2983, 0.9516, 0.8413], ["O", "1a", 0.3691, 0.5313, 0.7008], ["O", "1a", 0.4521, 0.0177, 0.343], ["O", "1a", 0.4851, 0.4637, 0.0441], ["O", "1a", 0.7198, 0.2251, 0.513], ["O", "1a", 0.799, 0.7301, 0.1592], ["O", "1a", 0.8856, 0.2126, 0.8102], ["O", "1a", 0.9598, 0.7864, 0.671], ["H", "1a", 0.383, 0.5449, 0.1447], ["H", "1a", 0.4304, 0.4931, 0.9142], ["H", "1a", 0.4642, 0.2818, 0.1505], ["H", "1a", 0.5515, 0.1124, 0.6262], ["H", "1a", 0.808, 0.2277, 0.6133], ["H", "1a", 0.8269, 0.166, 0.3951]], "relaxed_in": "r²SCAN+rVV10", "starting_structure": "a guess, made by putting other elements into another crystal's structure, and relaxing or resizing it with learned potentials"}, "values": {"band_gap_eV": 4.64, "gap_type": "indirect", "valence_top_at": "zone-boundary point k = (0, 0, 0.5)", "conduction_bottom_at": "Γ", "least_direct_gap_eV": 4.71, "least_direct_gap_at": "near k = (0.01, −0.02, 0.43)", "band_gap_with_spin_orbit_eV": 4.64}, "ground_state": {"method": "r²SCAN+rVV10", "program": "dft", "energy_above_hull_meV_per_atom": 0, "band_gap_eV": 3.59, "magnetic_order": "none"}, "notes_on_the_results": {"notes": ["Spin–orbit coupling doesn't change the gap in r²SCAN on this structure, and so is taken not to change HSE06's."]}, "run_times": {"this_property": ["HSE06 single point with band energies (18 atoms, 36 k-points, bands at 7 k-points): 54 s on 16 vCPUs (Intel Xeon).", "r²SCAN single point (18 atoms, 4×4×4 k-mesh): 24 s on 4 vCPUs (Intel Xeon).", "r²SCAN single point (18 atoms, 210 k-points): 16 s on 16 vCPUs (Intel Xeon).", "r²SCAN single point with band energies (18 atoms, 4×4×4 k-mesh, bands at 197 k-points): 14 s on 16 vCPUs (Intel Xeon).", "r²SCAN single point with band energies, 2 runs (18 atoms, 4×4×4 k-mesh): 22 s (bands at 15 k-points) and 24 s (bands at 14 k-points) on 4 vCPUs (Intel Xeon).", "r²SCAN+SOC single point with band energies (18 atoms, 4×4×4 k-mesh, with a search for the band edges over many further k-points): 37 s on 16 vCPUs (Intel Xeon).", "Together these used 37 vCPU-minutes.", "Of these, the runs added for a study of the band edges with spin–orbit coupling (methods run: r²SCAN, r²SCAN+SOC) used 23 vCPU-minutes.", "A calculation may also rest on runs that weren't added for it."]}}